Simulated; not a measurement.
{"formula": "Li4YbN2", "space_group": "I4_1/amd", "property": "band gap", "method": {"name": "HSE06, without phonons or spin–orbit coupling, but for the values that name the coupling", "program": "dft", "known_error": "In our tests on two compounds of divalent ytterbium, HSE06's gap without spin–orbit coupling was 0.3 and 0.85 eV narrower than the measured one."}, "notes": ["HSE06's band edges were sought on its k-mesh, at points where the ground state's bands lie at or near their edges, and where its own levels pointed to a narrower gap. So a place that symmetry doesn't fix is usually taken from those bands, and is only rough.", "The change that spin–orbit coupling makes to the gap is from HSE06 made self-consistent with it.", "HSE06 puts ytterbium's filled 4f levels too high, so a gap that starts from them is too narrow, and far too narrow with the coupling.", "Coordinates of k are in the reciprocal axes of the conventional cell.", "The remaining notes are on the crystal's structure and ground state.", "r²SCAN binds trivalent Yb too weakly, by about 0.6 eV for each Yb atom beyond its usual error, and divalent YbCl₂ by 0.4, in our tests against measurement.", "r²SCAN puts ytterbium's filled 4f states too high, so the real gap may be much wider than r²SCAN's."], "structure": {"origin_choice": 2, "cell": {"a": 3.74, "c": 24.766}, "sites": [["Li", "8e", 0, 0.25, 0.3109], ["Li", "8e", 0, 0.25, 0.7703], ["Yb", "4a", 0, 0.75, 0.125], ["N", "8e", 0, 0.25, 0.0638]], "relaxed_in": "r²SCAN", "starting_structure": "a guess, made by putting other elements into another crystal's structure, and relaxing or resizing it with learned potentials"}, "values": {"band_gap_eV": 0.79, "gap_type": "direct", "valence_top_at": "near k = (0.48, 0.48, 0.02)", "conduction_bottom_at": "near k = (0.48, 0.48, 0.02)", "least_direct_gap_eV": 0.79, "band_gap_with_spin_orbit_eV": 0.33, "least_direct_gap_with_spin_orbit_eV": 0.33}, "ground_state": {"method": "r²SCAN", "program": "dft", "energy_above_hull_meV_per_atom": 58, "band_gap_eV": 0.08, "band_gap_with_spin_orbit_eV": 0.0, "magnetic_order": "none"}, "notes_on_the_results": {"notes": ["The valence bands are as high at the zone-boundary point k = (0.5, 0.5, 0.5), to within 0.01 eV.", "The remaining notes are on the crystal's structure and ground state.", "Spin–orbit coupling takes the ground state's density of states at the Fermi level from 0.00 to 1.68 per eV per atom."]}, "run_times": {"this_property": ["HSE06 single point with band energies, 11 runs (14 atoms, 147 k-points): from 2.0 min to 6.1 min (both of those: bands at 10 k-points) on 16 vCPUs, summing to 44 min.", "HSE06+SOC single point with band energies, 2 runs (14 atoms, 147 k-points, bands at 3 k-points): 7.7 to 8.4 min each on 32 vCPUs (Intel Xeon).", "Together these used 20 vCPU-hours."]}}